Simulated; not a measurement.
{"formula": "C10H17NO3S", "space_group": "P-1", "property": "effective masses", "method": {"name": "r²SCAN+rVV10 without spin–orbit coupling or phonons, as the bare bands' conductivity masses, averaged over each edge's carriers at 300 K", "program": "The DFT code and BoltzTraP2 26.3.1"}, "notes": ["A carrier's mass is the harmonic mean over directions.", "The distance to the next band is the least at one k-point, among the states within 0.1 eV of the edge.", "A density-of-states mass gives the effective density of states at 300 K, and can lie under the conductivity mass where a band isn't parabolic.", "Values are capped at 50 mₑ. A heavier mass is only rough, and the interpolation's noise can make it far too light.", "Coordinates of k are in the reciprocal axes of the conventional cell.", "The remaining notes are on the crystal's structure and ground state.", "In a crystal of molecules, the gap in r²SCAN+rVV10 was typically 35 to 45% narrower than by G₀W₀ in our tests."], "structure": {"cell": {"a": 5.447, "b": 7.122, "c": 13.845, "alpha": 92.73, "beta": 93.61, "gamma": 93.65}, "sites": [["C", "2i", -0.0209, 0.2645, 0.0912], ["C", "2i", 0.0297, 0.2735, 0.2003], ["C", "2i", 0.2004, 0.6737, 0.7505], ["C", "2i", 0.2503, 0.1482, 0.5995], ["C", "2i", 0.2834, 0.7016, 0.3353], ["C", "2i", 0.3243, 0.2192, 0.4273], ["C", "2i", 0.3229, 0.1488, 0.6973], ["C", "2i", 0.36, 0.7014, 0.4331], ["C", "2i", 0.4063, 0.2234, 0.5326], ["C", "2i", 0.4423, 0.7765, 0.2702], ["H", "2i", 0.1025, 0.6076, 0.9319], ["H", "2i", 0.0895, 0.1375, 0.2231], ["H", "2i", 0.1482, 0.8556, 0.9328], ["H", "2i", 0.0675, 0.0895, 0.5744], ["H", "2i", 0.1002, 0.6457, 0.3098], ["H", "2i", 0.17, 0.6677, 0.6717], ["H", "2i", 0.1828, 0.3779, 0.2203], ["H", "2i", 0.1291, 0.2449, 0.4174], ["H", "2i", 0.1681, 0.2366, 0.9666], ["H", "2i", 0.1981, 0.0943, 0.7487], ["H", "2i", 0.2553, 0.5363, 0.7724], ["H", "2i", 0.2359, 0.6415, 0.4836], ["H", "2i", 0.3033, 0.133, 0.0609], ["H", "2i", 0.3546, 0.777, 0.7703], ["H", "2i", 0.3234, 0.3692, 0.0554], ["H", "2i", 0.3482, 0.0814, 0.3921], ["H", "2i", 0.4289, 0.3244, 0.3892], ["O", "2i", 0.0813, 0.7662, 0.1386], ["O", "2i", 0.4479, 0.6029, 0.1007], ["O", "2i", 0.4668, 0.9438, 0.1085], ["N", "2i", 0.2098, 0.2484, 0.0401], ["S", "2i", 0.3508, 0.7718, 0.1448]], "relaxed_in": "r²SCAN+rVV10", "starting_structure": "a measured one from the Crystallography Open Database"}, "values": {"electron_mass_mₑ": 3.7, "electron_masses_by_direction_mₑ": {"at 4° from the normal to the bc plane": 1.5, "at 26° from the normal to the ac plane": 12, "at 4° from [01−1]": 14}, "electron_density_of_states_mass_mₑ": 3.9, "effective_density_of_conduction_states_at_300_K_per_cm3": 2e+20, "conduction_bottom_at": "zone-boundary point k = (0.5, 0, 0)", "distance_to_the_next_conduction_band_eV": 0.03, "hole_mass_mₑ": 22, "hole_masses_by_direction_mₑ": {"at 6° from the normal to the ac plane": 11, "at 5° from c": 23, "at 2° from the normal to the bc plane": "over 50"}, "hole_density_of_states_mass_mₑ": 12, "effective_density_of_valence_states_at_300_K_per_cm3": 1e+21, "valence_top_at": "zone-boundary point k = (0.5, 0, 0)", "distance_to_the_next_valence_band_eV": 0.15}, "ground_state": {"method": "r²SCAN+rVV10", "program": "dft", "energy_above_hull_meV_per_atom": 110, "magnetic_order": "none"}, "notes_on_the_results": {"notes": ["Holes, whose edge lies at the zone-boundary point k = (0.5, 0, 0): 11.3 mₑ at 6° from the normal to the ac plane, 22.7 at 5° from c and 210 at 2° from the normal to the bc plane, with a harmonic mean of 21.8. Their density-of-states mass, with all bands and valleys, is 12.0 mₑ. At the edge's own wavevector, the next band lies 0.27 eV lower. Among the states within 0.1 eV of the edge, that vertical distance falls to about 0.15 eV.", "The remaining notes are on the crystal's structure and ground state.", "Its volume ends 7% smaller than in the measured structure from which it began. The calculation leaves out thermal and zero-point expansion."], "on_the_method": {"known_error": "We have no test on crystals of molecules or on bands as narrow as its electrons' and holes', whose masses depend strongly on the functional, and whose real carriers often hop as small polarons."}}, "run_times": {"this_property": ["r²SCAN+rVV10 single point with band energies, 5 runs (64 atoms, 24 k-points): from 9 s (bands at 7 k-points) to 46 s (bands at 320 k-points) on 16 vCPUs (AMD EPYC), summing to 2.6 min.", "BoltzTraP2, band interpolation and Boltzmann transport (64 atoms, 9 bands, 327 irreducible k-points): 6 s on 4 vCPUs (AMD EPYC).", "Together these used 42 vCPU-minutes."]}}